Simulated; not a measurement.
{"formula": "MnCuAu2", "space_group": "P4/mmm", "property": "electric field gradients and quadrupole couplings", "method": {"name": "r²SCAN", "program": "dft", "known_error": "These runs use the DFT code's usual PAW data, as the ground state did."}, "notes": ["The gradients are for atoms at rest. Vzz is the tensor's principal value of largest size. A coupling is the size of eQVzz/h, for the isotope's tabulated quadrupole moment Q (Stone, IAEA, INDC(NDS)-0833, 2021).", "Spin–orbit coupling is left out, which can move the gradients at and beside Au. In our tests it moved some heavy elements' by next to nothing, and Bi's in Bi₂Se₃ by over half.", "The gradients are those of the magnetic state, whose order, uneven filling of the orbitals or slight distortion can give a site a gradient or an asymmetry that the structure's symmetry forbids. Where it makes a site's atoms differ, the largest is given. An NQR line leaves out the hyperfine field of that order, which would split it.", "The remaining notes are on the crystal's structure and ground state.", "r²SCAN can give a metal moments that are too large, or that the real one lacks, and can choose the wrong order."], "caution": "Some of these results are doubtful; see the notes after them.", "values": {"sites": {"Mn": {"Vzz_1e21_V_per_m2": 0.25, "asymmetry": 0.0, "isotope": "55Mn", "quadrupole_coupling_size_MHz": 1.96, "highest_NQR_line_MHz": 0.587}, "Cu": {"Vzz_1e21_V_per_m2": 0.88, "asymmetry": 0.0, "isotope": "63Cu", "quadrupole_coupling_size_MHz": 4.7, "highest_NQR_line_MHz": 2.35}, "Au": {"Vzz_1e21_V_per_m2": -5.42, "asymmetry": 0.0, "Vzz_axis": "along c (towards a neighbouring Au)", "isotope": "197Au", "quadrupole_coupling_size_MHz": 71.7, "highest_NQR_line_MHz": 35.9}}}, "structure": {"cell": {"a": 3.221, "c": 5.971}, "sites": [["Mn", "1a", 0, 0, 0], ["Cu", "1b", 0, 0, 0.5], ["Au", "2h", 0.5, 0.5, 0.2588]], "relaxed_in": "r²SCAN", "starting_structure": "a calculated one from the Alexandria database"}, "ground_state": {"method": "r²SCAN", "program": "dft", "energy_above_hull_meV_per_atom": 23, "magnetic_order": "ferromagnetic"}, "notes_on_the_results": {"notes": ["By Löwdin's projections in the DFT code, Au's d orbitals hold 9.73 electrons, and dxy + dx²−y² − (dxz + dyz)/2 − dz² is +0.01, with z along the axis of Vzz. These counts move charge from anions to cations, so they compare only between sites with like neighbours, and to about 0.03 electron. A positive imbalance makes Vzz more positive, but uneven p orbitals, which aren't counted, often outweigh it.", "The gradient at Au is less sure than the known error says. Those of linear gold(I) were 11 to 38% too small, and those of square-planar gold(III) up to 1.9 mm/s off, most of all where the measured one is near zero.", "At Mn and Cu, a coarser mesh of k-points may change the gradient by up to a quarter, or by 0.04 × 10²¹ V/m² where it is small."]}, "run_times": {"this_property": ["r²SCAN single point with electric field gradients (4 atoms, 16,250 k-points, spin-polarised): 81 s on 16 vCPUs (Intel Xeon).", "r²SCAN single point with electric field gradients on a coarser k-mesh as a check (4 atoms, 6,300 k-points, spin-polarised): 55 s on 4 vCPUs (Intel Xeon).", "r²SCAN single point (4 atoms, 3,468 k-points, spin-polarised): 1.9 min on 4 vCPUs (Intel Xeon).", "Together these used 33 vCPU-minutes."]}}